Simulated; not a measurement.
{"formula": "La2ZrAu3Al4", "space_group": "P-4m2", "property": "optical response and colour of a metal", "method": {"name": "r²SCAN", "program": "dft", "known_error": "In our tests on 21 metals, its reflectance near 633 nm missed the measured one by 4 percentage points in the median, but by 19 to 28 in copper, TiN and AuAl₂, and in an earlier test by 38 in VN."}, "notes": ["The spectrum is that of independent particles, without local fields or spin–orbit coupling. The free electrons' damping isn't calculated, but taken as 0.1 eV. The transitions between bands are smeared by 0.1 eV, and their lifetimes, which would smooth peaks and dips, are left out.", "A reflectance is a flat surface's at normal incidence, and the colour is that of its mirror reflection in daylight. They and ε are means over polarisations. The film is free-standing and has that mean ε, and the sunlight is AM1.5G. The sphere is far smaller than the wavelength, and a value for a range is a mean over photon energy.", "r²SCAN puts the filled d bands of Au too high, so any transitions from them begin too low, in a true metal by some tenths of an eV. r²SCAN misplaces the f levels of La, so the transitions from or to them are unreliable.", "The lowest plasmon is taken as the first energy at which ε₁ rises through zero with an ε₂ under 2, or under 5 if that zero is sharp. The strongest peak of energy loss can lie far higher. Over 8 eV ε₁ often grazes zero, so the plasmon can be many eV wide, and another zero could have counted. Its energy hasn't been tested against measurement."], "values": {"unscreened_plasma_energy_of_free_electrons_eV": 3.13, "least_unscreened_plasma_energy_over_polarisations_eV": 1.71, "polarisation_of_plasmon_and_onset": "across c", "lowest_plasmon_eV": 13.43, "interband_onset_eV": null, "reflectance_percent": {"450 nm": 49, "550 nm": 51, "633 nm": 57, "650 nm": 57}, "permittivity_at_633_nm": {"ε1": -4.8, "ε2": 17}, "interband_ε2": {"0.5 eV": 44, "0.75 eV": 35, "1 eV": 43, "1.25 eV": 36, "1.5 eV": 28, "2 eV": 16, "3 eV": 12, "5 eV": 7.1}, "plasmonic_quality_−ε1/ε2_at_633_nm": 0.27, "colour_CIELAB": {"L*": 77, "a*": 3, "b*": 3, "C*": 4}, "sunlight_absorbed_by_an_opaque_piece_percent": 41, "daylight_through_a_10_nm_film_percent": 29, "width_of_hyperbolic_range_eV": 0.0, "absorption_of_a_small_sphere_in_water_um2_per_um3": {"400 to 700 nm": 19, "700 to 1350 nm": 5.0}, "mean_interband_ε2_from_800_to_2500_nm": 37}, "structure": {"cell": {"a": 4.374, "c": 11.315}, "sites": [["La", "2g", 0, 0.5, 0.2559], ["Zr", "1a", 0, 0, 0], ["Au", "1b", 0.5, 0.5, 0], ["Au", "2g", 0, 0.5, 0.6235], ["Al", "1c", 0.5, 0.5, 0.5], ["Al", "1d", 0, 0, 0.5], ["Al", "2g", 0, 0.5, 0.8486]], "relaxed_in": "r²SCAN", "starting_structure": "a calculated one from the Alexandria database"}, "ground_state": {"method": "r²SCAN", "program": "dft", "energy_above_hull_meV_per_atom": 79, "magnetic_order": "none"}, "notes_on_the_results": {"notes": ["The free electrons' plasma energy is 3.13 eV (3.6 across c and 1.7 along c). The plasmon is given for light polarised across c, where the crystal conducts best. That polarisation's ε₁ first rises through zero at 0.90 eV, but with an ε₂ of 35 that is too damped to count as a plasmon. The lowest zero that is sharp, or has little loss, is the plasmon at 13.43 eV.", "For light polarised across c, the ε₂ of the transitions between bands is already over 1 at 0.3 eV, the lowest energy that is looked at, so no onset is given. A clear window, in which it stays under 1 just above the plasmon, is looked for only where the plasmon lies under 5 eV.", "At 633 nm, depending on the polarisation, it reflects 55% across c and 61% along c, a contrast of 6 points.", "The absorption of a small sphere of it in water has no strong, clear peak between 0.5 and 5 eV, but rises to 66 μm² per μm³ by 5 eV. The sphere's plasmon needs ε₁ near −3.5 and a small ε₂.", "From 4.15 eV to 4.78 eV, ε₁ is negative for one polarisation and positive for another, and that is the widest of several such stretches. But to count as hyperbolic it has to be larger in size than ε₂ in both, and no such range is 0.05 eV wide. Within that stretch it comes nearest at 4.21 eV, where ε is 0.56 + 7.2i across c and −0.98 + 12i along c."]}, "run_times": {"this_property": ["r²SCAN single point with independent-particle optics (10 atoms, 294 k-points, 147-point k-mesh for the optics, 144 bands, k·p interpolation between the k-points): 70 s on 4 vCPUs (Intel Xeon)."]}}